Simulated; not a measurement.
{"formula": "Ca5(BO3)3F", "space_group": "Cm", "property": "the gap's shift by zero-point motion and by warming, and its slope", "method": {"name": "the gap with temperature, starting from the crystal as relaxed in r²SCAN", "program": "VASP 6.6.1; our DFT code; the learned potential PET-OMAD; the learned potential PET-MAD", "settings": {"functional": "r2SCAN"}, "run_in": "r²SCAN", "in_general": "Second-order perturbation theory (Allen, Heine and Cardona, non-adiabatic) shifts the ground state's band edges by PBEsol's or r²SCAN's harmonic phonons, corrected for long polar waves. Thermal expansion comes from a learned potential, which relaxes the crystal itself, and its effect from the ground state's method. Anharmonicity, spin–orbit coupling and excitons are omitted. PBE's zero-point shifts mostly lie within 25% of measured ones (Miglio and others, 2020), and slopes are usually too gentle. A run that names no functional takes r²SCAN where the tool allows that for the crystal, and otherwise PBEsol. In our tests on 15 crystals, r²SCAN's zero-point shifts were 40% over measured ones at the median. PBEsol's shifts are ABINIT's or Quantum ESPRESSO 7.5's, with our own pseudopotentials. r²SCAN's are VASP's, from displaced supercells. Our scripts join the sums and work out α, the expansion, supercells' force constants and, outside ABINIT, the longest waves."}, "values": {"zero-point_shift_of_the_gap_with_r²SCAN's_phonons_in_meV": null, "shift_of_the_gap_at_300_K_from_the_static_crystal's_with_r²SCAN's_phonons_in_meV": null, "change_of_the_gap_with_temperature_near_300_K_with_r²SCAN's_phonons_in_meV/K": null, "change_of_the_gap_with_temperature_near_300_K_at_a_fixed_lattice_with_r²SCAN's_phonons_in_meV/K": null, "zero-point_shift_of_the_gap_at_a_fixed_lattice_with_r²SCAN's_phonons_in_meV": null, "shift_of_the_gap_at_300_K_at_a_fixed_lattice_with_r²SCAN's_phonons_in_meV": null, "band_gap_at_300_K_with_r²SCAN's_phonons_in_eV": null, "Fröhlich_coupling_α_of_the_more_strongly_coupled_carrier_with_r²SCAN's_phonons": null}, "structure": {"cell": {"a": 8.122, "b": 16.041, "c": 3.534, "beta": 100.77}, "sites": [["Ca", "2a", 0, 0, 0], ["Ca", "4b", 0.112, 0.3824, 0.2933], ["Ca", "4b", 0.235, 0.1783, 0.6357], ["B", "2a", 0.3542, 0, 0.6758], ["B", "4b", 0.4194, 0.304, 0.0495], ["O", "2a", 0.1822, 0, 0.5869], ["O", "4b", 0.0569, 0.1453, 0.06], ["O", "4b", 0.2639, 0.3272, 0.8476], ["O", "4b", 0.4321, 0.2282, 0.2368], ["O", "4b", 0.4413, 0.0742, 0.7212], ["F", "2a", 0.7952, 0, 0.3928]], "relaxed_in": "r²SCAN", "starting_structure": "a measured one from the Crystallography Open Database"}, "notes_on_the_results": {"notes": ["The gap with temperature, by the non-adiabatic theory of Allen, Heine and Cardona in VASP, with r²SCAN's electrons and harmonic phonons in the ground state's own cell: no result. In r²SCAN it has an imaginary phonon, of 3i meV, away from Γ, so there are no harmonic vibrations to average over. So soft a mode depends on the functional and the meshes, and needn't mean that the crystal distorts. That phonon's wave vector is (0, 1, 0), in the reciprocal axes of the printed cell."]}, "run_times": {"this_calculation": ["Our DFT code, r²SCAN single point (18 atoms, 48 k-points): 10 s on 4 vCPUs (AMD EPYC).", "Our DFT code, r²SCAN DFPT permittivity and Born charges with their ground state (18 atoms, 48 k-points, further k-points of its own for the field's response): 16 s on 16 vCPUs (AMD EPYC).", "The learned potential PET-OMAD, relaxation, and quasi-harmonic phonons in supercells (18-atom unit cell): 3.5 min on 16 vCPUs (AMD EPYC).", "The learned potential PET-MAD, relaxation, and quasi-harmonic phonons in supercells (18-atom unit cell): 4.1 min on 16 vCPUs (AMD EPYC)."]}}